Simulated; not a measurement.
{"formula": "Cu2MgSiSe3S", "space_group": "Cm", "property": "point defect", "of": {"defect": "Se on S's site"}, "method": {"name": "r²SCAN supercell at one k-point, searched from several starting structures in PBEsol, corrected for its size, and set against HSE06's band edges", "program": "VASP 6.6.1, with our DFT code for the band edges and the permittivity, and pydefect 0.10.1 for the correction", "known_error": "This sort of defect wasn't checked systematically, but donors' levels deeper than 0.1 eV were 0.4 eV from measured ones on average, and anion vacancies' 0.6 eV; formation energies were 0.5 eV off for Schottky and Frenkel pairs, nearly all in halides, and a like calculation of neutral oxygen vacancies was 0.8 eV off."}, "notes": ["Charges from +2 to −2 were calculated, in a supercell of 48 atoms whose images lie 10.3 Å apart. There, at one mean-value k-point, away from Γ, VASP relaxed 17 defect structures with PBEsol, and then, with r²SCAN, the best at each charge that the defect held. A relaxation stops, often at its first step in the second functional, once it is predicted to gain under 4 meV more in the first or 8 meV in the second, and that gain is counted. One that runs out of steps may have up to 50 meV left. The size correction (after Kumagai and Oba) uses a static permittivity of 8.8 to 9.1 by axis.", "An electron that might trap itself beside it wasn't sought. Only the nearest neighbours are listed, so longer bonds may be left out.", "The remaining notes are on the crystal's structure and ground state.", "r²SCAN puts Cu's and Ag's filled d levels too high, so such a compound's gap is typically 0.6 to 1.1 eV too narrow, and can close."], "caution": "Some of these results are doubtful; see the notes after them.", "values": {"host_band_gap_eV": 2.22, "stable_charges": [0], "transition_levels": [], "formation_energy_with_fermi_level_at_valence_band_top_eV": {"0": -0.04, "-2": 5.27}, "formation_energy_with_fermi_level_in_mid_gap_eV": -0.04, "growth_for_these_energies": {"favours_the_defect": "most", "chemical_potentials_from_elements_at_0_K_eV": {"Se": -0.59, "S": -1.01}, "in_equilibrium_with": ["the phases into which the crystal would decompose, in its place", "solid Mg₂SiS₄ from the Materials Project", "solid Mg₂SiSe₄ from the Materials Project"]}}, "structure": {"cell": {"a": 7.922, "b": 7.937, "c": 6.629, "beta": 126.18}, "sites": [["Cu", "4b", 0, 0.2359, 0], ["Mg", "2a", 0.4812, 0, 0.4739], ["Si", "2a", 0.9988, 0, 0.4828], ["Se", "2a", 0.6395, 0, 0.2252], ["Se", "4b", 0.1235, 0.2298, 0.7423], ["S", "2a", 0.0955, 0, 0.2384]], "relaxed_in": "r²SCAN", "starting_structure": "a calculated one from the Open Quantum Materials Database"}, "ground_state": {"method": "r²SCAN", "program": "our DFT code", "energy_above_hull_meV_per_atom": 20, "magnetic_order": "none"}, "notes_on_the_results": {"notes": ["Aligned by the mean electrostatic potential, HSE06's valence-band top lies 0.67 eV below r²SCAN's, and its conduction-band bottom 0.09 eV above r²SCAN's, whose gap is 1.46 eV with the supercell's settings. Unless it is said below, a deep level stays put while those edges move, so its depth changes by that edge's shift.", "The defect is neutral at every Fermi level, with no level in the gap. No negative state was found to be stable in the gap (though the crossing (0/−2) lies only 0.44 eV inside the conduction band).", "At a charge of 0, it has 1 Si at 2.30 Å, 2 Cu at 2.39 Å and 1 Mg at 2.58 Å, where S had 1 Si at 2.16 Å, 2 Cu at 2.27 Å and 1 Mg at 2.48 Å.", "These energies put the crystal 20 meV per atom above its competing phases of other formulas, which is within the functional's error, so it is taken as level with them, which narrows the chemical potentials' range or fixes them.", "With the Fermi level at the valence-band top, the formation energy is 3.32 eV at a charge of −1. By these runs that charge is never stable, and in a larger cell the defect may not keep it.", "When neutral it costs about nothing, so it mixes freely with the host."]}, "run_times": {"this_property": ["Our DFT code, r²SCAN single point (8 atoms, 60 k-points): 13 s on 4 vCPUs (AMD EPYC).", "Our DFT code, HSE06 single point with band energies (8 atoms, 100 k-points, bands at 3 k-points): 94 s on 16 vCPUs (AMD EPYC).", "Our DFT code, r²SCAN single point with band energies (8 atoms, 5×5×5 k-mesh, bands at 4 k-points): 16 s on 4 vCPUs (AMD EPYC).", "Our DFT code, r²SCAN DFPT Γ-point phonons, permittivity and Born charges with their ground state (8 atoms, 128 k-points, further k-points of its own for the field's response): 67 s on 16 vCPUs (AMD EPYC).", "pydefect, finite-size charge corrections, 15 runs: 2 to 3 s each on 4 vCPUs (AMD EPYC), summing to 33 s.", "Its runs, timed or not, include those on the perfect crystal, and any on an element, but not those behind its hull of competing phases."]}}